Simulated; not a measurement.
{"formula": "CdGa4As4Se", "space_group": "R3m", "property": "point defect", "of": {"defect": "Mg on Ga's site", "site": ["Ga", "3a", 0, 0, 0.1964]}, "method": {"name": "r²SCAN supercell at one k-point, searched from several starting structures in PBEsol, corrected for its size, and set against HSE06's band edges", "program": "VASP 6.6.1, with our DFT code for the band edges and the permittivity, and pydefect 0.10.1 for the correction", "known_error": "Twenty-four acceptors' levels were 0.26 eV from measured ones on average, and mostly too deep; formation energies were 0.5 eV off for Schottky and Frenkel pairs, nearly all in halides, and a like calculation of neutral oxygen vacancies was 0.8 eV off."}, "notes": ["Only the nearest neighbours are listed, so longer bonds may be left out."], "structure": {"cell": {"a": 4.042, "c": 50.452}, "sites": [["Cd", "3a", 0, 0, 0], ["Ga", "3a", 0, 0, 0.1964], ["Ga", "3a", 0, 0, 0.4004], ["Ga", "3a", 0, 0, 0.5941], ["Ga", "3a", 0, 0, 0.7984], ["As", "3a", 0, 0, 0.0513], ["As", "3a", 0, 0, 0.2453], ["As", "3a", 0, 0, 0.4493], ["As", "3a", 0, 0, 0.8473], ["Se", "3a", 0, 0, 0.6422]], "relaxed_in": "r²SCAN", "starting_structure": "a calculated one from the Materials Project"}, "values": {"host_band_gap_eV": 1.11, "stable_charges": [0, -1], "transition_levels": [{"charges": "0/-1", "above_valence_band_eV": 0.04, "below_conduction_band_eV": 1.07, "kind": "shallow acceptor"}], "formation_energy_with_fermi_level_at_valence_band_top_eV": {"0": 1.33, "-1": 1.37}, "formation_energy_with_fermi_level_in_mid_gap_eV": 0.81, "growth_for_these_energies": {"favours_the_defect": "most", "chemical_potentials_from_elements_at_0_K_eV": {"Mg": -1.65, "Ga": -0.8}, "in_equilibrium_with": ["the phases into which the crystal would decompose, in its place", "solid GaAs from the Materials Project", "solid CdSe from the Materials Project", "solid Cd₃As₂ from the Materials Project", "solid CdAs₂ from the Materials Project", "solid MgSe from the Materials Project"]}}, "ground_state": {"method": "r²SCAN", "program": "our DFT code", "energy_above_hull_meV_per_atom": 24, "magnetic_order": "none"}, "notes_on_the_results": {"notes": ["Charges from +1 to −1 were calculated, in a supercell of 70 atoms whose images lie 10.7 Å apart. There, at one mean-value k-point, away from Γ, VASP relaxed ten defect structures with PBEsol, and then, with r²SCAN, the best at each charge that the defect held. A relaxation stops, often at its first step in the second functional, once it is predicted to gain under 4 meV more in the first or 8 meV in the second, and that gain is counted. One that runs out of steps may have up to 50 meV left. The size correction (after Kumagai and Oba) uses a static permittivity of 13.3 to 13.4 by axis. Of three sites it is on the one that is lowest at a charge of −1, by 0.14 and 0.25 eV in PBEsol. Its other charges were started only there, and on another site its levels may differ. Of the four sites that Ga has, only three were calculated.", "Aligned by the mean electrostatic potential, HSE06's valence-band top lies 0.16 eV below r²SCAN's, and its conduction-band bottom 0.22 eV above r²SCAN's, whose gap is 0.73 eV with the supercell's settings. Unless it is said below, a deep level stays put while those edges move, so its depth changes by that edge's shift.", "The level (0/−1) is shallow: no deeper state of its hole was found by a search that began in PBEsol, and a hydrogen-like model with a calculated band mass of 0.47 free-electron masses binds it by roughly 0.036 eV.", "At a charge of −1, it has 4 As at 2.54 Å, where Ga had 4 As at 2.47 Å.", "These energies put the crystal 24 meV per atom above its competing phases of other formulas, which is within the functional's error, so it is taken as level with them, which narrows the chemical potentials' range or fixes them.", "The remaining notes are on the crystal's structure and ground state.", "At its size, the gap in r²SCAN is typically 20 to 40% too narrow, by our tests, and can be under half the real one."]}, "run_times": {"this_property": ["Our DFT code, r²SCAN single point (10 atoms, 49 k-points): 10 s on 4 vCPUs (AMD EPYC).", "Our DFT code, HSE06 single point with band energies (10 atoms, 100 k-points, bands at 1 k-point): 60 min on 16 vCPUs (AMD EPYC).", "Our DFT code, r²SCAN single point with band energies (10 atoms, 100 k-points, bands at 4 k-points): 12 s on 4 vCPUs (AMD EPYC).", "Our DFT code, r²SCAN DFPT Γ-point phonons, permittivity and Born charges with their ground state (10 atoms, 196 k-points, further k-points of its own for the field's response): 2.5 min on 16 vCPUs (AMD EPYC).", "pydefect, finite-size charge corrections, 9 runs: 2 s each on 4 vCPUs (AMD EPYC), summing to 18 s.", "Its runs, timed or not, include those on the perfect crystal, and any on an element, but not those behind its hull of competing phases."]}}